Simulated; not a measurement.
{"title": "First ligand exchange, on hydroxylated β-Ga₂O₃(010), with 5.8 terminal OH and 5.8 bridging OH per nm²: SiH₃(NiPr₂) binds at O–H and loses NiPr₂ as HNiPr₂", "sort": "first ligand exchange", "process": "Steps of this sort occur in a precursor's half-cycle of atomic layer deposition. These molecules and this surface are one of many combinations that were calculated for comparison, and need not be a working process.", "equation": "O–H* + SiH₃(NiPr₂) → O–SiH₃* + HNiPr₂", "notation": "A star marks what is bound to the surface. NiPr₂ is diisopropylamido.", "surface": "hydroxylated β-Ga₂O₃(010), with 5.8 terminal OH and 5.8 bridging OH per nm²", "molecules": ["SiH₃(NiPr₂), (diisopropylamino)silane (DIPAS)", "HNiPr₂, diisopropylamine"], "series": [{"series": "on several surfaces: SiH₃(NiPr₂) binds at X–H and loses NiPr₂ as HNiPr₂", "what_changes": "the surface", "here": "hydroxylated β-Ga₂O₃(010), with 5.8 terminal OH and 5.8 bridging OH per nm²"}], "method": {"slab": "The slab was cut from the bulk crystal, with 6 planes, of which the lowest 2 are held. Water was split on it, at places that were sought with the learned potential PET-MAD and ranked in r²SCAN+rVV10. Its back has the same ending, which is held too. The cell has r²SCAN+rVV10's own lattice constants. For this record DFT relaxed all but the 64 held atoms of the slab's 168 (Ga₄₈H₃₂O₈₈), in a periodic cell of 11.59 by 12.21 Å at 104° (1.37 nm²) that is 30 Å high. Any DFT that went into making the slab beforehand, as for its lattice constants, was done in our DFT code, another plane-wave PAW code.", "dft": "Plane-wave PAW DFT in VASP 6.6.1, with a cutoff of 500 eV, the Γ point alone, Gaussian smearing of 0.01 eV and a dipole correction. Each gas is one molecule in a box, at the same cutoff. The PAW datasets are VASP's C_GW_new, Ga_d, H_GW, N_GW_new, O_GW_new and Si, whose projectors are applied in real space on slabs. Structures were converged on r²SCAN+rVV10's own forces, to 0.03 eV/Å unless a doubt says otherwise, by our optimiser, in which a learned potential only chooses the next point. Each energy is then a single point from a fresh start, with its total moment held at a whole number. Where a closed shell on a slab had orbitals that polarise easily, or a narrow gap, a start with opposed moments was tried too, and a triplet if that won, if the gap was narrow or, in r²SCAN+rVV10, if one atom had filled and empty levels close together. A molecule with a small gap was tried at other total moments. Other methods began from r²SCAN+rVV10's moments, and on a slab kept an open shell's total. The lowest state is given, and that search can miss a lower one. The values in HSE06-D3(BJ), rev-vdW-DF2 and RPBE are such single points on r²SCAN+rVV10's structures, and not those methods' own minima or saddles. RPBE has no dispersion term, so can put a state that dispersion binds, as it does a large adsorbed molecule, far too high. Short launches in RPBE start each run, seed its spins, and print the charges of r²SCAN+rVV10's orbitals, which they then hold still. Their energies and forces, of which VASP can warn, aren't used.", "search": "Paths were searched with the potential PET-MAD (PET-MAD-S 1.6, learned from r²SCAN without spin), with D3(BJ) added. From 11 choices of reacting atoms it relaxed 281 poses with the bonds half made, tried to climb from 34 of them to saddles, and drove the bonds from 20 other starts, and found 42 paths, repeats included. The choices were of these sorts: at an OH bonded to one Ga, with that group's own hydrogen; at an OH bonded to one Ga, with the proton of a neighbour, an OH bonded to one Ga; at an OH bonded to one Ga, with the proton of a neighbour, an OH bonded to two Ga. A second learned potential made 187 further searches for saddles and relaxed 200 poses of the adsorbed gas. 8 of the lowest paths were then tried in DFT. The record gives one that runs downhill from the gas if there is one, and otherwise the lowest, preferring those without side reactions. Each saddle has a negative curvature in DFT, and was followed down on both sides. A lower path, or another reaction altogether, may exist. Any barrier between the gas and the path's start wasn't searched for in DFT.", "zero_point_terms": "They are harmonic, from the vibrations of 12 atoms at and around the reacting bonds, with all the others held. Each is for r²SCAN+rVV10's own states, and needn't suit a method whose value is between others. None is given for a value whose free molecule isn't wholly among those atoms. DFT's are from central differences of 0.03 Å, which soften the turning of an X–H, so that a free H₂'s or HF's reads up to about 200i cm⁻¹. "}, "known_errors": ["This sort of step missed our check against measurements. Against 4 measured apparent activation energies, of silanes with silica's OH and of water with Al–CH₃, with zero-point terms added, r²SCAN+rVV10 was off by 0.27 eV on average (31% of their mean size), and too low in 2. On the same structures the error was 0.26 eV (30%) in HSE06-D3(BJ), 0.28 eV (33%) in rev-vdW-DF2, 0.48 eV (56%) in RPBE. Of 5 differences over 0.3 eV between those cases, r²SCAN+rVV10 had the right sign in 3, and was off by 0.45 eV (55%) on average. One reference was measured in supercritical CO₂, and one is our slope through two measured rates. No barrier of a metal precursor, or on a nitride, was checked. As a rough test of energies, one molecule's ligand exchanges in r²SCAN+rVV10 released this share of a whole cycle's measured heat, which includes the film's condensation: 72% for Al₂O₃. These checks, and any counts of repeated searches, are from calculations in our DFT code, another code. On our DFT code's structures for 81 cases, VASP's barriers and energies differed from that code's by a mean 0.016 eV in r²SCAN+rVV10 (1.4% of their mean size), by 0.009 eV or less in HSE06-D3(BJ) and RPBE (under 1%), and by 0.031 eV in rev-vdW-DF2 (3%). In the 38 quickest of 64 cases that were repeated whole, r²SCAN+rVV10's values differed by a median 0.013 eV (1%). But three of those searches ended with another path or site, and had values up to fourfold, or 1.5 eV, apart.", "In 97 random steps of this kind, searched with one potential, a second search with twice the tries found a path more than 0.1 eV lower, or one with no barrier, in 16, where barriers averaged 0.9 eV. Three slower ones hadn't ended, and neither search can find a mechanism that wasn't among its routes.", "In our DFT code, a finer k-mesh moved barriers and reaction energies by under 0.01 eV on average (under 1%), and by 0.17 eV at most.", "Energies are electronic ones, extrapolated to no smearing, with no zero-point, thermal or entropy terms and no spin–orbit coupling. They hold for this slab and coverage, and the slab's size wasn't varied for this case."], "doubts": ["Some of these results are doubtful; see the notes after them."], "reacting_bonds": {"site_and_mechanism": "at an OH bonded to one Ga, with that group's own hydrogen", "bonds_to_form": ["H161–N176", "Si169–O155"], "bonds_to_break": ["O155–H161"], "bonds_free_to_break_or_stay": ["Si169–N176"]}, "outcome": "4 saddles were found on the path. The path's largest rise is from the path's end to the products apart.", "values": [{"quantity": "barrier", "definition": "The energy of saddle 3 less that of the adsorbed complex. It's the path's largest rise from a minimum to a later saddle. The path itself starts 0.21 eV above the latter, and no barrier between those two was calculated.", "eV": {"r²SCAN+rVV10": 0.37, "HSE06-D3(BJ)": 0.44, "rev-vdW-DF2": 0.33, "RPBE": 0.5}}, {"quantity": "saddle's energy from the gas", "definition": "The energy of saddle 3 less that of the reactants apart. It's negative where the saddle lies below the gas's level.", "eV": {"r²SCAN+rVV10": -0.47, "HSE06-D3(BJ)": -0.38, "rev-vdW-DF2": -0.41, "RPBE": 0.9}, "agreement": "The slab's 3 methods with dispersion agree on the sign, and span 0.09 eV, or 19% of r²SCAN+rVV10's value. RPBE, without dispersion, has the opposite sign to r²SCAN+rVV10."}, {"quantity": "reverse barrier", "definition": "The energy of saddle 3 less that of the path's end. It's the largest such rise on the way back from the path's end.", "eV": {"r²SCAN+rVV10": 0.76, "HSE06-D3(BJ)": 0.86, "rev-vdW-DF2": 0.63, "RPBE": 1.03}}, {"quantity": "largest rise", "definition": "Each method's own largest rise from one state to a later one, between the reactants and the products, among the states that it calculated. In r²SCAN+rVV10 it's from the path's end to the products apart.", "eV": {"r²SCAN+rVV10": 0.54, "HSE06-D3(BJ)": 0.53, "rev-vdW-DF2": 0.46, "RPBE": 0.9}, "agreement": "The slab's 3 methods with dispersion span 0.08 eV, or 15% of r²SCAN+rVV10's value."}, {"quantity": "adsorption energy", "definition": "The energy of the adsorbed complex less that of the reactants apart. It's negative where the gas binds, before it reacts. Only places near the reacting sites were searched.", "eV": {"r²SCAN+rVV10": -0.84, "HSE06-D3(BJ)": -0.81, "rev-vdW-DF2": -0.74, "RPBE": 0.4}, "agreement": "The slab's 3 methods with dispersion agree on the sign, and span 0.10 eV, or 12% of r²SCAN+rVV10's value. RPBE, without dispersion, has the opposite sign to r²SCAN+rVV10."}, {"quantity": "reaction energy", "definition": "The energy of the products apart less that of the reactants apart. It's negative where the step releases energy. The surface after was relaxed from this path's end, and may not be in its lowest form.", "eV": {"r²SCAN+rVV10": -0.69, "HSE06-D3(BJ)": -0.71, "rev-vdW-DF2": -0.59, "RPBE": -0.43}, "agreement": "The slab's 3 methods with dispersion agree on the sign, and span 0.12 eV, or 17% of r²SCAN+rVV10's value. RPBE, without dispersion, has the same sign as r²SCAN+rVV10."}, {"quantity": "reaction energy to the lowest product found", "definition": "The same equation's energy, to the lowest product of a separate search over sites and conformers, which a learned potential proposed and DFT relaxed. No path to that product was calculated. This case's series take this value. Its route or site, before it relaxed: at an OH bonded to one Ga, with the proton of a neighbour, an OH bonded to two Ga. In it O139 is bonded to H161, Ga144 and Ga119; O155 is bonded to Si169 and Ga127; H161 is bonded to O139; Si169 is bonded to H170, H171, H172 and O155.", "eV": {"r²SCAN+rVV10": -0.81, "HSE06-D3(BJ)": -0.81, "rev-vdW-DF2": -0.72, "RPBE": -0.65}, "agreement": "The slab's 3 methods with dispersion agree on the sign, and span 0.09 eV, or 11% of r²SCAN+rVV10's value. RPBE, without dispersion, has the same sign as r²SCAN+rVV10."}, {"quantity": "reaction energy before anything leaves", "definition": "The energy of the path's end less that of the reactants apart.", "eV": {"r²SCAN+rVV10": -1.23, "HSE06-D3(BJ)": -1.24, "rev-vdW-DF2": -1.04, "RPBE": -0.13}, "agreement": "The slab's 3 methods with dispersion agree on the sign, and span 0.20 eV, or 16% of r²SCAN+rVV10's value. RPBE, without dispersion, has the same sign as r²SCAN+rVV10."}, {"quantity": "desorption energy of what leaves", "definition": "The energy of the products apart less that of the path's end. It includes the surface's relaxation afterwards, and no barrier to it was searched for.", "eV": {"r²SCAN+rVV10": 0.54, "HSE06-D3(BJ)": 0.53, "rev-vdW-DF2": 0.46, "RPBE": -0.3}, "agreement": "The slab's 3 methods with dispersion agree on the sign, and span 0.08 eV, or 15% of r²SCAN+rVV10's value. RPBE, without dispersion, has the opposite sign to r²SCAN+rVV10."}], "rate_constants": {"about": "log₁₀ of rates in s⁻¹ over one saddle at one site, by harmonic transition-state theory. Each takes its method's energies, and r²SCAN+rVV10's quantum vibrations of the atoms that the zero-point terms cover, with those under 50 cm⁻¹ raised to that. The spread is that of the methods with dispersion. It isn't the whole error, since tunnelling, other paths, anharmonic motion and the other atoms' entropy are left out. None is given where a barrier is too low for the theory, or from a molecule that the method binds by under 3kT. They haven't been checked against measurements, and aren't rates of growth or etching.", "tables": [{"of": "From the adsorbed complex over saddle 3. The molecule can desorb instead, so this doesn't rank gases by how readily they react. Another stretch of the step rises by more than this barrier, so the whole step can be slower. ", "rates": [{"log10_per_second": {"RPBE": null}, "spread_in_decades": 1.4}, {"celsius": 200, "log10_per_second": {"r²SCAN+rVV10": 7.0, "HSE06-D3(BJ)": 6.3, "rev-vdW-DF2": 7.5, "RPBE": null}, "spread_in_decades": 1.2}, {"celsius": 300, "log10_per_second": {"r²SCAN+rVV10": 7.7, "HSE06-D3(BJ)": 7.2, "rev-vdW-DF2": 8.1, "RPBE": null}, "spread_in_decades": 0.9}, {"celsius": 400, "log10_per_second": {"r²SCAN+rVV10": 8.2, "HSE06-D3(BJ)": 7.8, "rev-vdW-DF2": 8.6, "RPBE": null}, "spread_in_decades": 0.8}]}, {"of": "Backwards from the path's end over saddle 3. The molecule can desorb instead, so this doesn't rank gases by how readily they react. ", "rates": [{"log10_per_second": {"RPBE": null}, "spread_in_decades": 3.1}, {"celsius": 200, "log10_per_second": {"r²SCAN+rVV10": 2.9, "HSE06-D3(BJ)": 1.9, "rev-vdW-DF2": 4.3, "RPBE": null}, "spread_in_decades": 2.4}, {"celsius": 300, "log10_per_second": {"r²SCAN+rVV10": 4.4, "HSE06-D3(BJ)": 3.5, "rev-vdW-DF2": 5.5, "RPBE": null}, "spread_in_decades": 2.0}, {"celsius": 400, "log10_per_second": {"r²SCAN+rVV10": 5.4, "HSE06-D3(BJ)": 4.6, "rev-vdW-DF2": 6.3, "RPBE": null}, "spread_in_decades": 1.7}]}]}, "notes": ["Where two minima follow each other on the path, the saddle between them wasn't located. They can differ in conformation or in bonding.", "HSE06-D3(BJ)'s exact exchange is on VASP's coarser grid (PRECFOCK = Fast). "], "states": {"about": "All of these are r²SCAN+rVV10's, unless a key names another method. An atom's number is its place in the cell, and a bonded neighbour is any atom within about 1.3 times the sum of the covalent radii, which at a saddle can be a mere contact. Energies count from the surface before the step, with any arriving gas far away. An imaginary wavenumber is from DFT's curvature along a direction that the optimiser's model gave, so its size is roughly a lower limit. Stiff vibrations are the harmonic ones above 1300 cm⁻¹, of the atoms around the reacting bonds alone. A slab's gap and edges are those of the whole thin slab at its k-points, surface states and underside included, so they aren't the material's own. Where a molecule has no bound empty level, its LUMO is a state of its box. The dipole is the whole cell's, and is positive where its positive end is on top. Bader's charges are from VASP's smooth valence density, in basins that critic2 found, and in tests lay up to 0.23 e from those of our DFT code (about 6% of Si's, and 10% of H's). ", "in_order": [{"state": "the surface before the step", "is": "a minimum", "lengths_Å": {"O155–H161": 0.96}, "stiff_vibrations_per_cm": [3797], "bonded_neighbours_Å": {"O155": "H161 0.96, Ga127 1.87", "H161": "O155 0.96"}, "bader_charges_e": {"O155": -1.3, "H161": 0.64}, "gap_eV": {"r²SCAN+rVV10": 3.4, "HSE06-D3(BJ)": 4.62}, "band_edges_from_the_vacuum_eV": {"r²SCAN+rVV10": {"highest_filled": -6.92, "lowest_empty": -3.52}, "HSE06-D3(BJ)": {"highest_filled": -7.79, "lowest_empty": -3.17}}, "dipole_e_Å": -0.05}, {"state": "the arriving gas", "is": "a molecule of SiC₆H₁₇N", "lengths_Å": {"Si169–N176": 1.72}, "stiff_vibrations_per_cm": [1367, 1401, 2144, 2209, 2221, 2992, 3025], "bonded_neighbours_Å": {"Si169": "H171 1.48, H172 1.48, H170 1.49, N176 1.72", "N176": "C174 1.47, C177 1.47, Si169 1.72"}, "bader_charges_e": {"Si169": 2.74, "N176": -1.56}, "homo_lumo_gap_eV": {"r²SCAN+rVV10": 4.94, "HSE06-D3(BJ)": 5.33}}, {"state": "the adsorbed complex", "is": "a minimum off the path, the lowest that was found with the gas whole, which may lie at another site", "energy_eV": -0.84, "lengths_Å": {"Si169–N176": 1.75, "N176–H168": 1.79, "Si169–H168": 2.59}, "stiff_vibrations_per_cm": [1356, 1387, 2181, 2208, 2242, 3001, 3021, 3793], "bonded_neighbours_Å": {"H168": "O154 1.00", "Si169": "H172 1.48, H171 1.48, H170 1.49, N176 1.75", "N176": "C177 1.48, C174 1.49, Si169 1.75"}, "bader_charges_e": {"H168": 0.65, "Si169": 2.71, "N176": -1.52, "sum over the atoms from the gas": 0.06}, "gap_eV": {"r²SCAN+rVV10": 2.5, "HSE06-D3(BJ)": 3.51}, "dipole_e_Å": 0.16}, {"state": "the path's start", "is": "a minimum", "energy_eV": -0.63, "lengths_Å": {"H161–N176": 1.88, "Si169–O155": 3.12, "O155–H161": 0.98, "Si169–N176": 1.75}}, {"state": "saddle 1", "is": "a saddle", "energy_eV": -0.53, "lengths_Å": {"H161–N176": 1.71, "Si169–O155": 3.23, "O155–H161": 1.01, "Si169–N176": 1.76}, "angles_deg": {"O155–H161–N176": 164, "Si169–N176–H161": 97, "H161–O155–Si169": 43, "N176–Si169–O155": 56}, "imaginary_wavenumber_per_cm": 283, "bonded_neighbours_Å": {"O155": "H161 1.01, H149 1.14, Ga127 1.90", "H161": "O155 1.01", "Si169": "H171 1.48, H172 1.48, H170 1.49, N176 1.76", "N176": "C177 1.50, C174 1.51, Si169 1.76"}, "bader_charges_e": {"O155": -1.37, "H161": 0.67, "Si169": 2.71, "N176": -1.47}, "gap_eV": {"r²SCAN+rVV10": 2.99, "HSE06-D3(BJ)": 4.0}, "dipole_e_Å": 0.41, "other_bonds_since_the_reactants": "H149–O155 formed, and O137–H149 parted"}, {"state": "intermediate 1", "is": "a minimum", "energy_eV": -0.54, "lengths_Å": {"H161–N176": 1.62, "Si169–O155": 3.26, "O155–H161": 1.03, "Si169–N176": 1.76}, "other_bonds_since_the_reactants": "H149–O155 formed, and O137–H149 parted"}, {"state": "saddle 2", "is": "a saddle", "energy_eV": -0.48, "lengths_Å": {"H161–N176": 1.22, "Si169–O155": 3.17, "O155–H161": 1.27, "Si169–N176": 1.8}, "angles_deg": {"O155–H161–N176": 168, "Si169–N176–H161": 100, "H161–O155–Si169": 40, "N176–Si169–O155": 51}, "imaginary_wavenumber_per_cm": 221, "bonded_neighbours_Å": {"O155": "H149 1.01, Ga127 1.89", "H161": "N176 1.22", "Si169": "H171 1.47, H172 1.47, H170 1.48, N176 1.80", "N176": "H161 1.22, C177 1.51, C174 1.53, Si169 1.80"}, "bader_charges_e": {"O155": -1.35, "H161": 0.59, "Si169": 2.7, "N176": -1.44}, "gap_eV": {"r²SCAN+rVV10": 3.26, "HSE06-D3(BJ)": 4.48}, "dipole_e_Å": 0.86, "other_bonds_since_the_reactants": "H149–O155 formed, and O137–H149 parted"}, {"state": "intermediate 2", "is": "a minimum", "energy_eV": -0.48, "lengths_Å": {"H161–N176": 1.12, "Si169–O155": 3.08, "O155–H161": 1.43, "Si169–N176": 1.81}, "other_bonds_since_the_reactants": "H149–O155 formed, and O137–H149 parted"}, {"state": "saddle 3", "is": "a saddle", "energy_eV": -0.47, "lengths_Å": {"H161–N176": 1.06, "Si169–O155": 2.65, "O155–H161": 1.66, "Si169–N176": 1.84}, "angles_deg": {"O155–H161–N176": 138, "Si169–N176–H161": 98, "H161–O155–Si169": 57, "N176–Si169–O155": 66}, "bonded_neighbours_Å": {"O155": "H149 1.00, Ga127 1.88", "H161": "N176 1.06", "Si169": "H172 1.47, H171 1.47, H170 1.49, N176 1.84", "N176": "H161 1.06, C177 1.52, C174 1.53, Si169 1.84"}, "bader_charges_e": {"O155": -1.36, "H161": 0.57, "Si169": 2.69, "N176": -1.42}, "gap_eV": {"r²SCAN+rVV10": 3.2, "HSE06-D3(BJ)": 4.42}, "dipole_e_Å": 0.94, "other_bonds_since_the_reactants": "H149–O155 formed, and O137–H149 parted"}, {"state": "intermediate 3", "is": "a minimum", "energy_eV": -0.75, "lengths_Å": {"H161–N176": 1.03, "Si169–O155": 1.86, "O155–H161": 2.28, "Si169–N176": 1.94}, "other_bonds_since_the_reactants": "H149–O155 formed, and O137–H149 parted"}, {"state": "intermediate 4", "is": "a minimum", "energy_eV": -0.74, "lengths_Å": {"H161–N176": 1.03, "Si169–O155": 1.84, "O155–H161": 2.29, "Si169–N176": 1.97}, "other_bonds_since_the_reactants": "H149–O155 formed, and O137–H149 parted"}, {"state": "saddle 4", "is": "a saddle", "energy_eV": -0.71, "lengths_Å": {"H161–N176": 1.03, "Si169–O155": 1.78, "O155–H161": 2.34, "Si169–N176": 2.01}, "angles_deg": {"O155–H161–N176": 91, "Si169–N176–H161": 109, "H161–O155–Si169": 74, "N176–Si169–O155": 86}, "imaginary_wavenumber_per_cm": 509, "bonded_neighbours_Å": {"O155": "H149 1.18, Si169 1.78, Ga127 1.93", "H161": "N176 1.03", "Si169": "H171 1.49, H172 1.52, H170 1.52, O155 1.78, N176 2.01", "N176": "H161 1.03, C174 1.51, C177 1.51, Si169 2.01"}, "bader_charges_e": {"O155": -1.45, "H161": 0.46, "Si169": 2.81, "N176": -1.26}, "gap_eV": {"r²SCAN+rVV10": 2.87, "HSE06-D3(BJ)": 3.78}, "dipole_e_Å": 0.35, "other_bonds_since_the_reactants": "H149–O155 formed, and O137–H149 parted"}, {"state": "intermediate 5", "is": "a minimum", "energy_eV": -1.05, "lengths_Å": {"H161–N176": 1.02, "Si169–O155": 1.65, "O155–H161": 2.56, "Si169–N176": 2.31}, "bonded_neighbours_Å": {"O155": "Si169 1.65, Ga127 1.87", "H161": "N176 1.02", "Si169": "H170 1.48, H171 1.48, H172 1.55, O155 1.65, N176 2.31", "N176": "H161 1.02, C177 1.49, C174 1.49, Si169 2.31"}, "bader_charges_e": {"O155": -1.49, "H161": 0.44, "Si169": 2.79, "N176": -1.17}, "gap_eV": {"r²SCAN+rVV10": 2.51, "HSE06-D3(BJ)": 3.45}, "dipole_e_Å": 0.1}, {"state": "the path's end", "is": "a minimum", "energy_eV": -1.23, "lengths_Å": {"H161–N176": 1.02, "Si169–O155": 1.63, "O155–H161": 4.14, "Si169–N176": 4.08}, "bonded_neighbours_Å": {"O155": "Si169 1.63, Ga127 1.87", "H161": "N176 1.02", "Si169": "H170 1.48, H171 1.49, H172 1.49, O155 1.63", "N176": "H161 1.02, C177 1.46, C174 1.46"}, "bader_charges_e": {"O155": -1.51, "H161": 0.43, "Si169": 2.77, "N176": -1.18}, "gap_eV": {"r²SCAN+rVV10": 1.39, "HSE06-D3(BJ)": 2.44}, "dipole_e_Å": -0.21}, {"state": "the surface after the step", "is": "a minimum", "lengths_Å": {"Si169–O155": 1.63}, "stiff_vibrations_per_cm": [2166, 2189, 2241], "bonded_neighbours_Å": {"O155": "Si169 1.63, Ga127 1.87", "Si169": "H170 1.48, H171 1.49, H172 1.49, O155 1.63"}, "bader_charges_e": {"O155": -1.51, "Si169": 2.77}, "gap_eV": {"r²SCAN+rVV10": 3.4, "HSE06-D3(BJ)": 4.6}, "band_edges_from_the_vacuum_eV": {"r²SCAN+rVV10": {"highest_filled": -6.95, "lowest_empty": -3.55}, "HSE06-D3(BJ)": {"highest_filled": -7.82, "lowest_empty": -3.22}}, "dipole_e_Å": -0.09}, {"state": "the leaving gas", "is": "a molecule of C₆H₁₅N", "lengths_Å": {"H161–N176": 1.02}, "stiff_vibrations_per_cm": [1303, 1332, 1342, 1488, 2907, 3008, 3445], "bonded_neighbours_Å": {"H161": "N176 1.02", "N176": "H161 1.02, C177 1.46, C174 1.46"}, "bader_charges_e": {"H161": 0.39, "N176": -1.16}, "homo_lumo_gap_eV": {"r²SCAN+rVV10": 5.0, "HSE06-D3(BJ)": 5.44}}]}, "structures": {"about": "Positions in Å of the reacting groups and the atoms that hold them, with the vacuum along +z. The slab is periodic in its plane, so two bonded atoms may be printed a cell apart. The minima and saddles are r²SCAN+rVV10's.", "the path's start": "Ga127 5.51 7.84 15.55; H149 3.41 6.42 16.38; O155 4.42 7.43 16.99; H161 4.23 8.00 17.77; Si169 4.42 6.60 20.00; H170 4.20 6.28 21.44; H171 5.84 6.37 19.67; H172 3.60 5.62 19.24; C173 1.66 7.81 18.66; C174 2.45 8.43 19.82; C175 2.04 9.90 19.94; N176 3.92 8.23 19.60; C177 4.83 9.32 20.07; C178 5.00 9.35 21.59; C179 6.18 9.27 19.37; H180 0.59 7.88 18.85; H181 1.89 8.35 17.73; H182 1.90 6.76 18.50; H183 2.15 7.93 20.75; H184 2.33 10.46 19.06; H185 2.46 10.38 20.82; H186 0.95 9.94 20.02; H187 4.36 10.26 19.75; H188 5.59 8.50 21.93; H189 4.04 9.33 22.11; H190 5.53 10.26 21.89; H191 6.76 8.39 19.65; H192 6.06 9.28 18.28; H193 6.76 10.15 19.65", "saddle 1": "Ga127 5.51 7.82 15.50; H149 3.60 6.68 16.53; O155 4.32 7.45 16.94; H161 4.13 7.86 17.84; Si169 4.30 6.47 20.02; H170 3.95 6.23 21.45; H171 5.74 6.19 19.82; H172 3.52 5.51 19.21; C173 1.62 7.78 18.62; C174 2.44 8.39 19.76; C175 2.11 9.87 19.87; N176 3.91 8.11 19.52; C177 4.87 9.17 19.96; C178 5.08 9.19 21.47; C179 6.20 9.07 19.22; H180 0.55 7.87 18.84; H181 1.82 8.32 17.69; H182 1.83 6.72 18.46; H183 2.14 7.91 20.70; H184 2.41 10.42 18.97; H185 2.56 10.35 20.74; H186 1.02 9.97 19.95; H187 4.43 10.12 19.65; H188 5.65 8.31 21.80; H189 4.13 9.19 22.02; H190 5.65 10.07 21.77; H191 6.72 8.14 19.43; H192 6.06 9.17 18.14; H193 6.85 9.89 19.54", "saddle 2": "Ga127 5.51 7.83 15.51; H149 3.76 6.91 16.74; O155 4.42 7.61 17.04; H161 4.19 8.02 18.23; Si169 4.43 6.53 20.02; H170 4.09 6.44 21.46; H171 5.86 6.24 19.80; H172 3.60 5.57 19.27; C173 1.72 7.81 18.55; C174 2.54 8.45 19.67; C175 2.20 9.92 19.78; N176 4.03 8.17 19.43; C177 4.98 9.26 19.87; C178 5.15 9.29 21.38; C179 6.32 9.14 19.16; H180 0.65 7.90 18.78; H181 1.91 8.33 17.61; H182 1.93 6.75 18.40; H183 2.28 7.97 20.63; H184 2.49 10.47 18.87; H185 2.65 10.41 20.64; H186 1.12 10.01 19.87; H187 4.53 10.19 19.53; H188 5.74 8.44 21.74; H189 4.19 9.29 21.91; H190 5.69 10.20 21.67; H191 6.85 8.21 19.41; H192 6.20 9.20 18.07; H193 6.95 9.98 19.46", "saddle 3": "Ga127 5.50 7.83 15.53; H149 3.79 6.97 16.76; O155 4.46 7.64 17.08; H161 3.99 8.60 18.35; Si169 4.40 6.76 19.58; H170 4.17 6.52 21.03; H171 5.81 6.54 19.27; H172 3.47 5.90 18.83; C173 1.56 8.18 18.72; C174 2.46 8.76 19.80; C175 2.14 10.23 20.01; N176 3.92 8.54 19.41; C177 4.93 9.52 19.99; C178 5.07 9.35 21.49; C179 6.26 9.41 19.27; H180 0.52 8.28 19.01; H181 1.70 8.74 17.78; H182 1.75 7.13 18.51; H183 2.32 8.22 20.74; H184 2.36 10.82 19.11; H185 2.65 10.67 20.87; H186 1.06 10.31 20.19; H187 4.51 10.50 19.75; H188 5.59 8.42 21.75; H189 4.10 9.35 22.01; H190 5.66 10.18 21.89; H191 6.81 8.50 19.54; H192 6.14 9.45 18.19; H193 6.88 10.27 19.56", "saddle 4": "Ga127 5.48 7.80 15.56; H149 3.60 6.66 16.50; O155 4.29 7.46 17.04; H161 4.31 9.42 18.32; Si169 4.52 6.93 18.73; H170 4.33 6.77 20.23; H171 5.93 6.48 18.63; H172 3.56 5.79 18.45; C173 1.97 8.60 19.14; C174 3.14 9.11 19.96; C175 2.93 10.57 20.35; N176 4.41 8.88 19.19; C177 5.65 9.47 19.83; C178 5.87 9.00 21.26; C179 6.87 9.20 18.97; H180 1.04 8.74 19.70; H181 1.87 9.16 18.20; H182 2.05 7.54 18.90; H183 3.24 8.49 20.86; H184 2.81 11.20 19.47; H185 3.73 10.97 20.97; H186 2.00 10.64 20.93; H187 5.48 10.56 19.83; H188 6.03 7.92 21.30; H189 5.03 9.25 21.92; H190 6.76 9.50 21.65; H191 7.23 8.17 19.09; H192 6.65 9.37 17.91; H193 7.68 9.88 19.25", "the path's end": "Ga127 5.49 7.85 15.57; H149 3.42 6.35 16.34; O155 4.39 7.53 17.04; H161 5.40 10.81 19.37; Si169 3.54 8.07 18.33; H170 3.68 9.53 18.55; H171 3.98 7.35 19.55; H172 2.10 7.76 18.10; C173 4.16 12.30 21.09; C174 5.66 12.10 20.91; C175 6.27 13.29 20.16; N176 5.87 10.80 20.27; C177 7.24 10.33 20.11; C178 7.86 10.02 21.47; C179 7.21 9.08 19.24; H180 3.95 13.24 21.60; H181 3.66 12.32 20.11; H182 3.73 11.48 21.67; H183 6.12 12.05 21.90; H184 5.78 13.42 19.19; H185 7.34 13.16 19.98; H186 6.14 14.22 20.73; H187 7.89 11.07 19.61; H188 7.24 9.30 22.01; H189 7.97 10.92 22.08; H190 8.86 9.59 21.34; H191 6.62 8.30 19.73; H192 6.75 9.30 18.27; H193 8.22 8.70 19.07"}, "notes_on_the_results": {"doubts": ["By intermediate 1, O137–H149 parted too. The equation doesn't show that, and the energies include it."]}, "run_times": ["search for the step's paths with the learned potential PET-MAD and D3(BJ) (193 atoms): 9,774 s on 16 vCPUs (AMD EPYC).", "first guesses at the step's saddles with the learned potential PET-MAD and D3(BJ) (193 atoms): 805 s on 16 vCPUs (AMD EPYC).", "searches for saddles and their ends with a learned potential, and not DFT, 3 runs (193 atoms): 53 to 318 s each on one shared H100.", "turning groups about their bonds, with no energies: 7 s on 4 vCPUs (AMD EPYC).", "relaxations with a learned potential, and not DFT, 2 runs (171 to 193 atoms): 26 to 44 s each on one shared H100.", "checks of the proposed structures with the learned potential PET-MAD and D3(BJ), 2 runs (193 atoms): 91 to 519 s each on 8 vCPUs (AMD EPYC, Intel Xeon).", "r²SCAN+rVV10 relaxation in VASP, with the learned potential PET-MAD choosing the steps, 10 runs (168 to 193 atoms): 1,145 to 2,723 s each on 32 vCPUs (AMD EPYC, Intel Xeon).", "r²SCAN+rVV10 single point in VASP, after a rough start in RPBE, 21 runs (168 to 193 atoms): 730 to 2,768 s each on 32 vCPUs (AMD EPYC, Intel Xeon).", "r²SCAN+rVV10 relaxation of a molecule in VASP, with the learned potential PET-MAD choosing the steps, 3 runs (22 to 25 atoms): 248 to 618 s each on 8 vCPUs (Intel Xeon).", "r²SCAN+rVV10 single point of a molecule in VASP, after a rough start in RPBE, 3 runs (22 to 25 atoms): 157 to 354 s each on 8 vCPUs (AMD EPYC, Intel Xeon).", "r²SCAN+rVV10 search for saddles and their ends in VASP, with the learned potential PET-MAD choosing the steps, 2 runs (193 atoms): 32,644 to 63,583 s each on 32 vCPUs (AMD EPYC).", "search for the lowest product with the learned potential PET-MAD and D3(BJ) (193 atoms): 707 s on 16 vCPUs (Intel Xeon).", "relaxations with the learned potential PET-MAD and D3(BJ) (171 atoms): 179 s on 16 vCPUs (AMD EPYC).", "rev-vdW-DF2 single point in VASP, after a rough start in RPBE, 10 runs (168 to 193 atoms): 674 to 991 s each on 16 vCPUs (AMD EPYC, Intel Xeon).", "RPBE single point in VASP, after a rough start in RPBE, 10 runs (168 to 193 atoms): 512 to 759 s each on 16 vCPUs (AMD EPYC, Intel Xeon).", "HSE06-D3(BJ) single point in VASP, after a rough start in RPBE, 10 runs (168 to 193 atoms): 1,401 to 2,684 s each on 32 vCPUs (AMD EPYC, Intel Xeon).", "rev-vdW-DF2 single point of a molecule in VASP, after a rough start in RPBE, 2 runs (22 to 25 atoms): 84 to 179 s each on 8 vCPUs (AMD EPYC).", "RPBE single point of a molecule in VASP, after a rough start in RPBE, 2 runs (22 to 25 atoms): 60 to 101 s each on 8 vCPUs (AMD EPYC).", "HSE06-D3(BJ) single point of a molecule in VASP, after a rough start in RPBE, 2 runs (22 to 25 atoms): 85 to 87 s each on 8 vCPUs (AMD EPYC).", "r²SCAN+rVV10 force constants by finite differences in VASP, 9 runs (168 to 193 atoms): 5,031 to 34,175 s each on 32 vCPUs (AMD EPYC, Intel Xeon).", "r²SCAN+rVV10 force constants by finite differences in VASP, 2 runs (22 to 25 atoms): 2,345 to 5,791 s each on 8 vCPUs (AMD EPYC)."]}